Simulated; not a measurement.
{"formula": "KCuZrSe3", "space_group": "Cmcm", "property": "point defect", "of": {"defect": "interstitial H"}, "method": {"name": "r²SCAN supercell at one k-point, searched from several starting structures in PBEsol, corrected for its size, and set against HSE06's band edges", "program": "VASP 6.6.1, with our DFT code for the band edges and the permittivity, and pydefect 0.10.1 for the correction", "known_error": "Hydrogen's levels were 0.07 eV from measured ones on average in eight semiconductors; formation energies were 0.5 eV off for Schottky and Frenkel pairs, nearly all in halides, and a like calculation of neutral oxygen vacancies was 0.8 eV off."}, "notes": ["Charges from +1 to −1 were calculated, in a supercell of 60 atoms whose images lie 10.2 Å apart. There, at one mean-value k-point, away from Γ, VASP relaxed 13 defect structures with PBEsol, and then, with r²SCAN, the best at each charge that the defect held. A relaxation stops, often at its first step in the second functional, once it is predicted to gain under 4 meV more in the first or 8 meV in the second, and that gain is counted. One that runs out of steps may have up to 50 meV left. The size correction (after Kumagai and Oba) uses a static permittivity of 8 to 137 by axis, from our DFT code's perturbation theory with r²SCAN. That functional gives this crystal a direct gap of only 0.51 eV, so the permittivity is a rough one, from a coarse k-mesh that avoids the points of high symmetry.", "H₂ is taken as no richer than at 1000 K and 1 bar, and all else is at 0 K.", "Only its likeliest places were calculated, so a lower one may have been missed. Only the nearest neighbours are listed, so longer bonds may be left out.", "The remaining notes are on the crystal's structure and ground state.", "r²SCAN puts Cu's and Ag's filled d levels too high, so such a compound's gap is typically 0.6 to 1.1 eV too narrow, and can close."], "structure": {"cell": {"a": 3.898, "b": 14.682, "c": 10.206}, "sites": [["K", "4c", 0, 0.2519, 0.25], ["Cu", "4c", 0, 0.5328, 0.25], ["Zr", "4a", 0, 0, 0], ["Se", "4c", 0, 0.9328, 0.25], ["Se", "8f", 0, 0.3765, 0.5541]], "relaxed_in": "r²SCAN", "starting_structure": "a calculated one from the Materials Project"}, "values": {"host_band_gap_eV": 1.01, "stable_charges": [1, -1], "transition_levels": [{"charges": "+1/-1", "above_valence_band_eV": 0.65, "below_conduction_band_eV": 0.36}], "formation_energy_with_fermi_level_at_valence_band_top_eV": {"+1": 1.22, "-1": 2.52}, "formation_energy_with_fermi_level_in_mid_gap_eV": 1.72, "growth_for_these_energies": {"favours_the_defect": "most", "chemical_potentials_from_elements_at_0_K_eV": {"H": -0.71}, "in_equilibrium_with": ["H₂ gas at 1000 K and 1 bar"]}}, "ground_state": {"method": "r²SCAN", "program": "our DFT code", "energy_above_hull_meV_per_atom": 0, "magnetic_order": "none"}, "notes_on_the_results": {"notes": ["Aligned by the mean electrostatic potential, HSE06's valence-band top lies 0.39 eV below r²SCAN's, and its conduction-band bottom 0.11 eV above r²SCAN's, whose gap is 0.51 eV with the supercell's settings. Unless it is said below, a deep level stays put while those edges move, so its depth changes by that edge's shift.", "The level (+1/−1) takes more than one electron at once (negative U), and there the charge 0 lies 0.36 eV higher by a hydrogen-like estimate.", "At a charge of +1, it has 1 Se at 1.55 Å and 1 Cu at 1.77 Å. At a charge of −1, it has 1 Zr at 1.84 Å."]}, "run_times": {"this_property": ["Our DFT code, r²SCAN single point (12 atoms, 48 k-points): 15 s on 4 vCPUs (Intel Xeon Platinum 8488C).", "Our DFT code, HSE06 single point with band energies (12 atoms, 81 k-points, bands at 3 k-points): 5.0 min on 16 vCPUs (Intel Xeon).", "Our DFT code, r²SCAN single point with band energies (12 atoms, 81 k-points, bands at 4 k-points): 9 s on 4 vCPUs (AMD EPYC).", "Our DFT code, r²SCAN DFPT permittivity and Born charges with their ground state (12 atoms, 48 k-points): 2.6 min on 16 vCPUs (AMD EPYC).", "Our DFT code, r²SCAN DFPT Γ-point phonons with their ground state (12 atoms, 48 k-points): 41 min on 16 vCPUs (Intel Xeon).", "pydefect, finite-size charge corrections, 13 runs: 3 to 4 s each on 4 vCPUs (AMD EPYC), summing to 46 s.", "Its runs, timed or not, include those on the perfect crystal, and any on an element, but not those behind its hull of competing phases."]}}